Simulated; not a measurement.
{"formula": "TlCuThSe3", "space_group": "Cmcm", "property": "point defect", "of": {"defect": "Tl on Cu's site"}, "method": {"name": "r²SCAN+rVV10 supercell at one k-point, searched from several starting structures in PBEsol, corrected for its size, and set against HSE06's band edges", "program": "VASP 6.6.1, with our DFT code for the band edges and the permittivity, and pydefect 0.10.1 for the correction"}, "notes": ["Charges from +2 to −4 were calculated, in a supercell of 48 atoms whose images lie 9.5 Å apart. There, at one mean-value k-point, away from Γ, VASP relaxed 32 defect structures with PBEsol, and then, with r²SCAN+rVV10, the best at each charge that the defect held. A relaxation stops, often at its first step in the second functional, once it is predicted to gain under 4 meV more in the first or 8 meV in the second, and that gain is counted. One that runs out of steps may have up to 50 meV left. The size correction (after Kumagai and Oba) uses a static permittivity of 15 to 21 by axis.", "The remaining notes are on the crystal's structure and ground state.", "r²SCAN+rVV10 puts Cu's and Ag's filled d levels too high, so such a compound's gap is typically 0.6 to 1.1 eV too narrow, and can close."], "structure": {"cell": {"a": 4.173, "b": 14.232, "c": 10.887}, "sites": [["Tl", "4c", 0, 0.2518, 0.25], ["Cu", "4c", 0, 0.5343, 0.25], ["Th", "4a", 0, 0, 0], ["Se", "4c", 0, 0.9328, 0.25], ["Se", "8f", 0, 0.367, 0.5664]], "relaxed_in": "r²SCAN+rVV10", "starting_structure": "a measured one from the Crystallography Open Database"}, "values": {"host_band_gap_eV": 2.26, "stable_charges": [2, 0, -2, -3], "further_charges_may_be_stable": true, "transition_levels": [{"charges": "+2/0", "above_valence_band_eV": 0.72, "below_conduction_band_eV": 1.54}, {"charges": "0/-2", "above_valence_band_eV": 1.82, "below_conduction_band_eV": 0.44}, {"charges": "-2/-3", "above_valence_band_eV": 2.23, "below_conduction_band_eV": 0.03}], "formation_energy_with_fermi_level_at_valence_band_top_eV": {"+2": 0.28, "+1": 1.04, "0": 1.73, "-1": 3.66, "-2": 5.37, "-3": 7.6, "-4": 10.02}, "formation_energy_with_fermi_level_in_mid_gap_eV": 1.73, "growth_for_these_energies": {"favours_the_defect": "most", "chemical_potentials_from_elements_at_0_K_eV": {"Tl": -0.27, "Cu": 0.0}, "in_equilibrium_with": ["solid Tl₂ThSe₃ from Alexandria"]}, "opposite_growth": {"chemical_potentials_from_elements_at_0_K_eV": {"Tl": -0.62, "Cu": 0.0}, "in_equilibrium_with": ["elemental Cu", "solid Cu₂Th₃Se₇ (structure by analogy)", "solid TlCu₂Se₂ from the Materials Project"], "adds_to_formation_energy_eV": 0.35}, "unpaired_electrons": {"+2": 0, "0": 0, "-2": null, "-3": 1}, "capture_of_a_carrier": {"charge_before": 2, "captures": "electron", "zero_phonon_line_eV": 1.5, "relaxation_energy_eV": 0.51, "mean_phonon_energy_meV": 18, "huang_rhys_factor": 28.4, "classical_barrier_to_nonradiative_capture_eV": 0.49, "emission_peak_if_radiative_eV": 0.99, "emission_width_at_300_K_eV": 0.39}}, "ground_state": {"method": "r²SCAN+rVV10", "program": "our DFT code", "energy_above_hull_meV_per_atom": 0, "magnetic_order": "none"}, "notes_on_the_results": {"notes": ["Aligned by the mean electrostatic potential, HSE06's valence-band top lies 0.33 eV below r²SCAN+rVV10's, and its conduction-band bottom 0.05 eV above r²SCAN+rVV10's, whose gap is 1.88 eV with the supercell's settings. These values leave out spin–orbit coupling, which narrows the ground state's gap by 0.02 eV. Unless it is said below, a deep level stays put while those edges move, so its depth changes by that edge's shift.", "The level (+2/0) takes more than one electron at once, but there the charge +1 lies 0.03 eV higher, so near that a negative U isn't shown. The level (0/−2) takes more than one electron at once (negative U), and there the charge −1 lies 0.11 eV higher.", "At a charge of +2, it has 4 Se at 2.63 to 2.71 Å, where Cu had 4 Se at 2.44 to 2.54 Å. At a charge of 0, it has 4 Se at 2.87 to 3.42 Å, 1 Tl at 2.96 Å, 1 Th at 3.33 Å and 1 Cu at 3.34 Å, where Cu had 4 Se at 2.44 to 2.54 Å and 1 Th at 3.46 Å (of which 1 Se is now 3.97 Å away), and lies 2.0 Å off the site, and one Tl atom has moved 1.3 Å towards the defect's site. At a charge of −2, it has 3 Se at 2.88 to 3.27 Å, 2 Tl at 3.25 to 3.32 Å and 3 Th at 3.29 to 3.43 Å, where Cu had 4 Se at 2.44 to 2.54 Å and 3 Th at 3.46 Å (of which 1 Se is now 3.53 Å away), and lies 0.4 Å off the site. At a charge of −3, with one unpaired electron and 61% of the atoms' spin on three Th and two Tl, it has 4 Se at 2.91 to 3.45 Å, 4 Th at 3.16 to 3.36 Å and 1 Tl at 3.45 Å, where Cu had 4 Se at 2.44 to 2.54 Å and 2 Th at 3.46 Å, and lies 0.6 Å off the site, and 3 Se atoms have moved 0.7 to 0.8 Å away from the defect's site.", "At a charge of +2 the defect can capture an electron from the conduction-band bottom, which frees 1.50 eV. The atoms then move, by 5.2 amu^½ Å in mass-weighted distance, and give 0.51 eV to phonons, so the emission peaks at 0.99 eV. Of that relaxation, 0.13 eV is the correction for the cell's size, mostly for the ions' polarisation beyond it. The motion and its forces are only those within the cell. By the forces that set off that motion, the phonons' mean energy is 18 meV, and so the Huang–Rhys factor is 28. That makes the band 0.22 eV wide at half its height in the cold, and 0.39 eV at 300 K. The two states' parabolas cross 0.49 eV up, which is the classical barrier to capture without light. Any error in HSE06's gap passes into these energies. This capture is at the level (+2/+1), 0.76 eV above the valence-band top and 1.50 eV below the conduction-band bottom. That isn't among the levels above, since the state at a charge of +1 misses being stable by 0.03 eV where it comes nearest. In that state, with one unpaired electron and 80% of the atoms' spin on one Tl and four Se, it has 4 Se at 2.77 to 2.86 Å, where Cu had 4 Se at 2.44 to 2.54 Å. Stiff modes rule the phonons' mean energy, so the Huang–Rhys factor is a lower bound. In our tests in GaN, this method's emission peaks were 0.15 to 0.9 eV too low.", "The spin isn't settled, since with two unpaired electrons the charge of −2 lies only about 0.14 eV higher than with none. Much of the conduction-band bottom lies on Th, whose 5f levels r²SCAN+rVV10 misplaces, so the defect's levels are less sure than usual. That near the conduction-band bottom, and at so high a charge, (−2/−3) may not lie in the gap at all, given the error of the correction for the cell's size.", "At a charge of −4, where it isn't stable, the last carriers may be the band's own, which only so small a cell holds near the defect. The level (−2/−3) lies inside r²SCAN's own conduction band, and would leave the gap if it moved with that edge to HSE06's. Each charge's spin was chosen at a k-point that splits degenerate levels, and in PBEsol unless another came close there, so a higher one may be the true one. At a charge of 0 it has moved so far that it is really an interstitial beside a vacancy. Only the nearest neighbours are listed, so longer bonds may be left out."], "on_the_method": {"known_error": "This sort of defect wasn't checked systematically, but donors' levels deeper than 0.1 eV were 0.4 eV from measured ones on average, and anion vacancies' 0.6 eV; formation energies were 0.5 eV off for Schottky and Frenkel pairs, nearly all in halides, and a like calculation of neutral oxygen vacancies was 0.8 eV off."}}, "run_times": {"this_property": ["Our DFT code, r²SCAN single point, 2 runs (12 atoms): 15 s (48 k-points) and 26 s (144 k-points) on 4 vCPUs (AMD EPYC).", "Our DFT code, r²SCAN single point with band energies (12 atoms, 48 k-points, bands at 52 k-points): 11 s on 16 vCPUs (AMD EPYC).", "Our DFT code, r²SCAN single point with band energies (12 atoms, 48 k-points, bands at 16 k-points): 23 s on 4 vCPUs (AMD EPYC).", "Our DFT code, HSE06 single point with band energies (12 atoms, 48 k-points, bands at 2 k-points): 3.6 min on 16 vCPUs (Intel Xeon).", "Our DFT code, r²SCAN single point with band energies (12 atoms, 81 k-points, bands at 4 k-points): 17 s on 4 vCPUs (Intel Xeon).", "Our DFT code, r²SCAN DFPT Γ-point phonons, permittivity and Born charges with their ground state (12 atoms, 81 k-points, further k-points of its own for the field's response): 50 s on 16 vCPUs (AMD EPYC).", "pydefect, finite-size charge corrections, 38 runs: 1 to 3 s each on 4 vCPUs, summing to 70 s.", "Its runs, timed or not, include those on the perfect crystal, and any on an element, but not those behind its hull of competing phases."]}}